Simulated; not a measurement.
{"fragment": "BHF2", "formula": "BHF2", "face": "Ru(0001)", "about": "Part of a network of reactions for the thermal atomic layer deposition of Ru on itself. The slab was cut from the crystal at rev-vdW-DF2's lattice (a = 2.711, c = 4.276 Å), and is 6.4 Å thick, with its lowest 50% of atoms held. In rev-vdW-DF2's tests of this slab with Cl, CO and an adatom, a finer k-mesh than the energies' moved an energy of adsorption by up to 0.01 eV (0.5%), a wider cell (where the site was the same) by 0.01 eV (0.6%), and more held layers by 0.07 eV (3.3%), where the percentages are of those energies' mean size.", "method": "Plane-wave PAW DFT. rev-vdW-DF2 made the structures and vibrations, from starts that learned potentials proposed, and r²SCAN+rVV10, optB88-vdW and RPBE are single points on those structures. optB88-vdW is close kin to rev-vdW-DF2, so their agreement shows little, and RPBE has no dispersion, so it binds large fragments too weakly. A star marks what is adsorbed. Each fragment is alone in its cell on a clean face, where a film that grows is crowded and rough. Energies are electronic, with no zero-point energy unless they say so. The slab is Ru64, with its lowest 32 atoms held, in a cell of 1.02 nm² by 22.5 Å, with a dipole correction. Its k-mesh is 2×2 shifted for structures and 3×3 shifted for energies, which are extrapolated from a Gaussian smearing of 0.2 eV. Each energy had a search for lower electronic states. rev-vdW-DF2's also tested for a magnet, and the other methods have spin only where it found one. Free molecules and solids were relaxed in rev-vdW-DF2 too, in cells and meshes of their own, and each method has one cutoff for them and the slab. Atoms count as bonded within 1.22 times the sum of their covalent radii plus 0.1 Å, and hollows of different stacking aren't told apart. Wavenumbers are with the slab held still, so by the reduced mass the stretch of a bond to one of its atoms is too low, by up to about half where that atom is much the lighter.", "search": "The learned potential PET-MAD relaxed 112 starts, which were made by docking it at random sites. It then tried 64 changes to the lowest. Another learned potential relaxed 144 more starts. DFT relaxed 3 of the proposed structures.", "known_errors": ["Against 9 binding energies of H, O and small molecules on Ru, Rh and Ir, derived from measurements, the mean absolute error was 0.33 eV (29% of the mean size) in rev-vdW-DF2, 0.49 (43%) in r²SCAN+rVV10, 0.33 (29%) in optB88-vdW and 0.29 (25%) in RPBE. In rev-vdW-DF2, all of them were too strong. RPBE's error is mostly that of NH₃ and two alkanes, which it binds too weakly or not at all. In rev-vdW-DF2, 7 differences between them of over 0.2 eV (0.61 on average) were 25% off, and 100% had the right sign. So rev-vdW-DF2 missed our pass mark (0.2 eV and 25%, with differences under 50% off and 85% right in sign). Trends between faces are barely tested. No measured case had a halogen, a precursor or a large ligand, or was on Mo or a compound.", "A random 75 early fragments were searched again, about three times as hard and from another seed. In rev-vdW-DF2 that found a state over 0.1 eV lower (3% of a mean formation energy) in 6 of them, by at most 0.8 eV. The larger ones among them had had about 50 to 65 starts on PET-MAD, where later ones have 112."], "first_starts_that_became_something_else_on_PET-MAD": {"BF2* + H*": 38}, "adsorption_energy_eV": {"reaction": "BHF2(g) → BHF2*", "rev-vdW-DF2": -0.98, "r²SCAN+rVV10": -1.29, "optB88-vdW": -0.91, "RPBE": -0.38, "range": "0.91 eV, 102% of their mean size (0.38 eV without RPBE)", "signs": "agree"}, "formation_energy_eV": {"reaction": "2 HF(g) + BH3(g) → BHF2* + 2 H2(g)", "rev-vdW-DF2": -3.93, "r²SCAN+rVV10": -4.3, "optB88-vdW": -3.91, "RPBE": -3.1, "range": "1.20 eV, 31% of their mean size (0.39 eV without RPBE)", "signs": "agree"}, "desorption": {"about": "Whole, by detailed balance with an ideal gas, assuming that every collision sticks with no barrier, on 15 sites a nm². It may react sooner. The adsorbate's atoms vibrate harmonically on a rigid slab, with imaginary modes and those under 50 cm⁻¹ raised to that, which understates the entropy of what is loosely bound.", "°C": [200, 300, 400], "rev-vdW-DF2_zero_point_change_on_adsorbing_eV": -0.05, "free_energy_of_adsorption_at_10_Pa_eV": {"rev-vdW-DF2": [0.14, 0.38, 0.61], "r²SCAN+rVV10": [-0.17, 0.06, 0.29], "optB88-vdW": [0.21, 0.44, 0.68], "RPBE": [0.74, 0.98, 1.21]}, "log10_rate_constant_per_s": {"rev-vdW-DF2": [5.6, 7.3, 8.5], "r²SCAN+rVV10": [2.2, 4.6, 6.2], "optB88-vdW": [6.3, 7.9, 9.0], "RPBE": [12.0, 12.6, 13.0], "range": [9.8, 8.0, 6.8], "range_without_RPBE": [4.1, 3.3, 2.8]}}, "in_rev-vdW-DF2": {"bonded": "B to 2 Ru; H to 1 Ru", "bonds_to_the_slab_Å": {"B2–Ru(s)": [2.15, 2.63], "H3–Ru(s)": [1.69]}, "own_bonds_Å": {"F1–B2": 1.38, "B2–H3": 1.5, "B2–F4": 1.35}, "bader_charge_e": -0.31, "bader_charges_e": {"F1": -0.83, "B2": 1.6, "H3": -0.23, "F4": -0.84}, "work_function_eV": {"clean": 5.3, "with_it": 5.48}, "d_band_centre_of_the_bonded_atoms_when_clean_eV": -1.46, "largest_move_of_a_slab_atom_Å": 0.1, "wavenumbers_cm-1": "40 64 72 199 212 382 495 579 848 977 1152 1780", "structure_Å": "F1 0.00 0.00 2.43; B2 0.02 -1.30 1.94; H3 1.43 -1.75 1.74; F4 -0.59 -2.17 2.78; Ru(s) -1.72 -1.74 0.01; Ru(s) 1.04 -1.74 0.10"}, "run_times": ["a search for a fragment's poses with the learned potential PET-MAD (68 atoms): 311 s on 16 vCPUs (AMD EPYC).", "relaxations with a learned potential, and not DFT (68 atoms): 11 s on one shared H100.", "rev-vdW-DF2 relaxation of a slab, 4 runs (64 to 68 atoms): 29 to 692 s each on 16 vCPUs (AMD EPYC, Intel Xeon).", "rev-vdW-DF2 single point on a slab, with a search for lower electronic states, 3 runs (64 to 68 atoms): 16 to 310 s each on 16 vCPUs (AMD EPYC).", "r²SCAN+rVV10 single point on a slab, with a search for lower electronic states, 2 runs (64 to 68 atoms): 130 s each on 16 vCPUs (AMD EPYC).", "optB88-vdW single point on a slab, with a search for lower electronic states, 2 runs (64 to 68 atoms): 32 to 140 s each on 16 vCPUs (AMD EPYC, Intel Xeon).", "RPBE single point on a slab, with a search for lower electronic states, 2 runs (64 to 68 atoms): 24 to 100 s each on 16 vCPUs (AMD EPYC).", "rev-vdW-DF2 force constants of an adsorbate by finite differences in the DFT code (68 atoms): 563 s on 16 vCPUs (Intel Xeon)."]}